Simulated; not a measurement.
{"formula": "SnTa3(PO4)6", "space_group": "R3", "property": "piezoelectric response", "method": {"name": "PBEsol+U (U = 2.5 eV on Ta), from the Berry phases and stresses of strained cells, the Born charges and the vibrations at Γ, at 0 K, in its magnetic order", "program": "dft", "known_error": "In our tests of r²SCAN on three crystals like wurtzite, d₃₃ was 2 to 20% from the measured one, and a soft crystal's coefficients, or those whose electrons' and atoms' parts largely cancel, can be much further off; none of those tests was on a magnet or was in PBEsol+U."}, "notes": ["The coefficients are the independent ones of one domain, in Voigt's notation, with x along a and y in the plane of a and b. e is for a held strain, and d for a free crystal. Both change sign in the inverted crystal.", "The values leave out spin–orbit coupling.", "The remaining notes are on the crystal's structure and ground state.", "The magnetic orders were compared without spin–orbit coupling, which is strong on Ta, and can change which is lowest.", "r²SCAN can choose the wrong magnetic order, or give one to a crystal that really has none."], "caution": "Some of these results are doubtful; see the notes after them.", "values": {"largest_longitudinal_e_C_per_m2": 0.49, "largest_longitudinal_d_pC_per_N": 5.9, "largest_shear_d_pC_per_N": 14.6, "size_of_hydrostatic_d_pC_per_N": 0.8, "largest_longitudinal_g_mV_m_per_N": 58.6, "largest_thickness_coupling_k2_percent": 1.6, "largest_shear_thickness_coupling_k2_percent": 7.8, "largest_clamped_film_e31f_C_per_m2": 0.57, "largest_harvesting_figure_GPa": 3.6, "e_C_per_m2": {"e11": 0.04, "e14": 0.07, "e15": -0.63, "e22": -0.08, "e31": 0.09, "e33": 0.03}, "d_pC_per_N": {"d11": 0.8, "d14": 1.8, "d15": -14.4, "d22": 0.5, "d31": 0.7, "d33": -0.6}, "elastic_constants_GPa": {"C11": 140, "C12": 33.2, "C13": 48.3, "C33": 65.7, "C44": 44.3, "C14": -9.5, "C15": 2.1}}, "structure": {"cell": {"a": 8.702, "c": 22.167}, "sites": [["Sn", "3a", 0, 0, -0.0007], ["Ta", "3a", 0, 0, 0.2152], ["Ta", "3a", 0, 0, 0.4995], ["Ta", "3a", 0, 0, 0.7137], ["P", "9b", 0.0016, 0.2872, 0.6076], ["P", "9b", 0.005, 0.7203, 0.1052], ["O", "9b", 0.0098, 0.1889, 0.5512], ["O", "9b", 0.0098, 0.1899, 0.2649], ["O", "9b", 0.0474, 0.8342, 0.7628], ["O", "9b", 0.0597, 0.8439, 0.0511], ["O", "9b", 0.1547, 0.6788, 0.1163], ["O", "9b", 0.1586, 0.6807, 0.8287], ["O", "9b", 0.1629, 0.4559, 0.3299], ["O", "9b", 0.1767, 0.4593, 0.6121]], "relaxed_in": "r²SCAN", "starting_structure": "a guess, made by putting other elements into another crystal's structure, and relaxing or resizing it with learned potentials"}, "ground_state": {"method": "r²SCAN", "program": "dft", "energy_above_hull_meV_per_atom": 3, "magnetic_order": "ferromagnetic", "kind_of_order_is_decided_in_this_method": false}, "notes_on_the_results": {"notes": ["In r²SCAN the gap is under 0.3 eV, so the crystal was relaxed again in PBEsol+U, with a U of 2.5 eV on Ta. These results are for that crystal, and the structure that is given is the one from which it began. The new cell is 0.8% larger, and its gap on the k-mesh is 0.78 eV. Part of any difference from a crystal whose values are in another functional is then the functional's.", "The longitudinal e is largest in size along (x, y, z) = (0.13, 0.83, 0.54), at −0.49 C/m². Of that, −0.03 comes from the electrons with the atoms held, and −0.46 from the atoms' shifts, to which the vibration at 82 cm⁻¹ (63% O and 31% Ta, by kinetic energy) gives −0.25.", "A plate's most nearly longitudinal thickness vibration has a coupling k² of up to 1.6%, with the plate's normal along (x, y, z) = (0.21, 0.79, 0.58). Along it, the static permittivity with the cell held is 10.8, and the stiffness against stretching is 137 GPa. A shear thickness vibration's k² is up to 7.8%, with the normal along (x, y, z) = (0.84, 0.54, 0.04). Its motion is along (x, y, z) = (0.02, 0.11, 0.99), with an e of 0.62 C/m² in size and a stiffness at zero field of 43.9 GPa. The static permittivity along that normal is 11.8.", "In a film that its substrate holds in the plane, the transverse coefficient e₃₁,f, which is the charge on its faces for a stretch in the plane, is up to 0.57 C/m² in size, with the film's normal along (x, y, z) = (0.00, −0.66, 0.75). With that normal, e₃₁,f is +0.57 C/m² for a stretch along (x, y, z) = (0.15, 0.74, 0.66), against +0.20 for one across that. Of the +0.57, −0.01 comes from the electrons with the atoms held, and +0.58 from the atoms' shifts. The harvesting figure e₃₁,f²/ε is up to 3.6 GPa, with the normal along (x, y, z) = (0.00, −0.65, 0.76), where the film's relative permittivity is 10.1.", "In size, the largest longitudinal d is 5.9 pC/N, along (x, y, z) = (0.53, 0.64, 0.56). The largest voltage coefficient g of a plate with electrodes on its faces, which is d over the free crystal's permittivity, both along its normal, is 58.6 mV m/N, along (x, y, z) = (0.51, 0.60, 0.62). The largest shear coefficient of any cut is 14.6 pC/N in size, with the field along (x, y, z) = (0.00, 1.00, 0.02), and the shear in a plane that contains the field. The hydrostatic coefficient, which is the polarisation that an equal pressure on all sides gives, is 0.8 pC/N in size. For a field along the polar axis, in whichever sense gives the larger result, the least of the three principal strain coefficients is −0.6 pC/N. That is no further from zero than its error of 0.8 pC/N, so its sign isn't settled.", "The remaining notes are on the crystal's structure and ground state.", "The magnetic order is undecided, since the lowest states are too close to rank with confidence.", "Without a U, the gap in r²SCAN of a compound with moments on an open d shell can be several times too narrow."]}, "run_times": {"this_property": ["PBEsol+U single point, 2 runs (34 atoms, 25 k-points, spin-polarised): 39 to 51 s each on 4 vCPUs (Intel Xeon).", "PBEsol+U single point, 2 runs (34 atoms, spin-polarised): 26 s (98 k-points) and 46 s (128 k-points) on 16 vCPUs (Intel Xeon).", "PBEsol+U search for the lowest filling of the orbitals (34 atoms, 9 k-points, spin-polarised, light settings): 4.5 min on 4 vCPUs (Intel Xeon).", "PBEsol+U relaxation (34 atoms, 50 k-points, spin-polarised, 10 steps): 60 s on 16 vCPUs (Intel Xeon).", "PBEsol+U single point with band energies, 2 runs (34 atoms, 98 k-points, spin-polarised): 51 s (bands at 15 k-points) and 98 s (bands at 43 k-points) on 16 vCPUs (Intel Xeon).", "PBEsol+U DFPT Γ-point phonons, permittivity and Born charges with their ground state (34 atoms, 98 k-points, further k-points of its own for the field's response, spin-polarised): 47 min on 16 vCPUs (Intel Xeon).", "PBEsol+U single point with Berry-phase polarisation, 5 runs (34 atoms, 6×6×6 k-mesh, spin-polarised): 2.1 to 4.5 min each on 16 vCPUs, summing to 17 min.", "Together these used 19 vCPU-hours."]}}